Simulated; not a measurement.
{"formula": "K2U2HfSe6", "space_group": "C2/m", "property": "electric field gradients and quadrupole couplings", "method": {"name": "r²SCAN+rVV10", "program": "dft", "known_error": "In our tests on 74 crystals, none a known magnet or with a U, 83 quadrupole couplings lay typically 10% from the measured ones, but small ones can be far off, and in four salts with nearly degenerate d orbitals Fe's Mössbauer splittings were mostly 1.6 to 3 times too large."}, "notes": ["The gradients are for atoms at rest. Vzz is the tensor's principal value of largest size. A coupling is the size of eQVzz/h, for the isotope's tabulated quadrupole moment Q (Stone, IAEA, INDC(NDS)-0833, 2021). A site's number counts its element's sites in the structure's order.", "Spin–orbit coupling is left out, which can move the gradients at and beside U and Hf. In our tests it moved some heavy elements' by next to nothing, and Bi's in Bi₂Se₃ by over half.", "The gradients are those of the magnetic state, whose order, uneven filling of the orbitals or slight distortion can give a site a gradient or an asymmetry that the structure's symmetry forbids. Where it makes a site's atoms differ, the largest is given. An NQR line leaves out the hyperfine field of that order, which would split it.", "The remaining notes are on the crystal's structure and ground state.", "A partly filled 5f shell has several states in r²SCAN, and a calculation can end in one that is up to 0.1 eV per atom above the lowest, with another gap and another ranking of the magnetic orders.", "The ground state's moments on uranium are the spins alone, without the orbital moments that spin–orbit coupling brings. The real moments on uranium, and their order, may be quite different, or they may vanish.", "r²SCAN puts the filled 5f levels of uranium too high and the empty ones too low, which can close a gap, and then makes its magnetic order unreliable.", "r²SCAN+rVV10 can give a metal moments that are too large, or that the real one lacks, and can choose the wrong order."], "caution": "Some of these results are doubtful; see the notes after them.", "values": {"sites": {"K": {"Vzz_1e21_V_per_m2": -1.33, "asymmetry": 0.2, "Vzz_axis": "at 49° to its shortest bond (to Se)", "isotope": "39K", "quadrupole_coupling_size_MHz": 1.94, "highest_NQR_line_MHz": 0.976}, "U": {"Vzz_1e21_V_per_m2": null}, "Hf": {"Vzz_1e21_V_per_m2": -3.35, "asymmetry": 0.73, "isotope": "177Hf", "quadrupole_coupling_size_MHz": 273, "highest_NQR_line_MHz": 55.2}, "Se1": {"Vzz_1e21_V_per_m2": 4.33, "asymmetry": 0.15}, "Se2": {"Vzz_1e21_V_per_m2": 5.07, "asymmetry": 0.23}}}, "structure": {"cell": {"a": 7.168, "b": 12.247, "c": 8.071, "beta": 107.66}, "sites": [["K", "4g", 0, 0.1724, 0], ["U", "4h", 0, 0.334, 0.5], ["Hf", "2c", 0, 0, 0.5], ["Se", "4i", 0.2374, 0, 0.2956], ["Se", "8j", 0.2266, 0.1549, 0.7053]], "relaxed_in": "r²SCAN+rVV10", "starting_structure": "a calculated one from the Alexandria database"}, "ground_state": {"method": "r²SCAN+rVV10", "program": "dft", "energy_above_hull_meV_per_atom": 20, "magnetic_order": "ferromagnetic", "kind_of_order_is_decided_in_this_method": false}, "notes_on_the_results": {"notes": ["In 10²¹ V/m², Vzz comes out as +9.1 (asymmetry 0.05) at U. That isn't given as a value, since the f shell may be partly filled, and this calculation can't be relied on for which of its orbitals are filled.", "At Hf, Se1 and Se2, a coarser mesh of k-points may change the gradient by up to a quarter, or by 0.04 × 10²¹ V/m² where it is small.", "The remaining notes are on the crystal's structure and ground state.", "The magnetic order is undecided, since an order that lay near or below parallel spins in rougher runs has no final run on this structure.", "The ground state's bands, in r²SCAN+rVV10, touch or overlap only slightly, and that functional can close a real gap.", "Spin–orbit coupling takes the ground state's density of states at the Fermi level from 0.05 to 0.07 per eV per atom."]}, "run_times": {"this_property": ["r²SCAN+rVV10 single point with electric field gradients, 2 runs (22 atoms, spin-polarised): 38 min (144 k-points) and 42 min (336 k-points) on 32 vCPUs (Intel Xeon).", "r²SCAN+rVV10 single point with electric field gradients, with its SCF unconverged (22 atoms, 144 k-points, spin-polarised): 31 min on 16 vCPUs (Intel Xeon).", "Together these used 51 vCPU-hours."]}}